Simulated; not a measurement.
{"material": "Fd-3m NdMg₂(111) on P6/mmm CoSn(0001)", "family": "joints between two conductors", "design": {"substrate": "CoSn", "film": "NdMg2", "fit": 1}, "method": "One abrupt interface between two stoichiometric slabs in vacuum, at 0 K, with the film strained to the substrate. Indices are on the axes of each space group's standard setting. Each crystal was relaxed beforehand in r²SCAN+rVV10 in VASP. The learned potential PET-MAD ranked its faces and endings, and with D3 chose the arrangement, and but for magnetic metals and some other magnets set the film's thinning and inner displacements and each slab's far face, which DFT holds as they are. r²SCAN+rVV10 in our DFT code (PAW, 480 eV, dipole correction) relaxed up to 6 Å on each side of the interface, and the same atoms of each slab alone, for up to three pairs of endings. The values are those of the pair with the highest work of separation less the cost of its two cuts, which is the potential's less what the bare slabs gain in DFT.", "check_against_measurements": {"summary": "The works were compared with published values for 30 pairs. The 6 pairs of solid elements, whose values rest on estimated surface energies, were 0.27 J/m² off (root mean square), but the 24 of a metal on a carbide, nitride or boride, mostly measured as liquid drops and then raised by 28% (the median by which the solid metals' calculated surface energies exceed their liquids' measured surface tensions), were 1.3 J/m² too high on average, and their differences hardly beat predicting none (1.15 against 1.26 J/m²). The work functions of 41 faces, nearly all of elements, were 0.31 eV off, and 0.11 eV too low on average. Works between other compounds, and the distance, are unchecked. About a fifth of the library was added after this comparison: most of its magnets, ordered alloys and semimetals, every crystal of over 24 atoms, and those with Pr, Nd or a noble gas.", "properties": {"work of separation": {"bar": "missed, with an error in a change of 1.18 J/m², against a bar of 0.45 and 1.44 for predicting no change", "least_change_taken_as_resolved": "1.45 J/m²"}, "contact potential": {"bar": "missed, with an error in a change of 0.41 eV, against a bar of 0.30 and 0.82 for predicting no change", "least_change_taken_as_resolved": "0.45 eV"}}}, "warnings": ["CoSn is taken to have no magnetic order, and so has no spin here, whether or not r²SCAN would give it a moment.", "The 4f electrons of Nd are held in the core, as for a trivalent atom, by pslibrary's PAW files with an added f projector that was set by agreement with VASP.", "Nothing tests how far the two crystals would react in time, or whether this interface could be grown. Other faces, endings or oxygen contents can give very different values."], "substrate": {"formula": "CoSn", "space_group": "P6/mmm", "lattice_lengths_A": [5.231, 5.231, 4.174], "face": "(0001)", "cells_in_the_ending": 1, "outer_planes_before_relaxing": "Co₃Sn, Sn₂ at 2.1 Å", "on_the_relaxed_bare_face": "each element's outermost atom lies at a depth of 0.0 Å for Sn and 0.3 Å for Co", "bare_work_function_eV": 4.74}, "film": {"formula": "NdMg2", "space_group": "Fd-3m", "lattice_lengths_A": [8.653, 8.653, 8.653], "face": "(111)", "cells_in_the_ending": 1, "outer_planes_before_relaxing": "Nd, Mg at 0.6 Å, Nd at 1.2 Å", "on_the_relaxed_bare_face": "each element's outermost atom lies at a depth of 0.0 Å for Nd and 0.3 Å for Mg", "note": "The lattice lengths are the unstrained crystal's, and the bare levels the strained film's.", "bare_work_function_eV": 3.29}, "fit": "3 cells of NdMg₂(111) on 4 of CoSn(0001), with [11-2] along [11-20], in 94.8 Å² and 126 atoms; the film is strained by −1.3% and −1.3% in the plane and +1.0% along its normal", "values": {"work_of_separation_J_per_m2": 2.92, "shortest_distance_across_A": 2.38, "contact_potential_eV": -1.46}, "standard_errors": {}, "definitions": {"work_of_separation_J_per_m2": "The energy to part the interface into two relaxed slabs, with the film still strained.", "shortest_distance_across_A": "The shortest distance between an atom of the substrate and one of the film.", "contact_potential_eV": "The film's work function less the substrate's, on the bare faces that join."}, "search": ["the learned potential PET-MAD, with D3's dispersion, relaxed 48 placings of 6 pairs of endings, and has a work of separation of 3.07 J/m² for this one", "CoSn ends, before relaxing and in one cell of its face, in Co₃Sn, Sn₂ at 2.1 Å", "NdMg₂ ends, before relaxing and in one cell of its face, in Nd, Mg at 0.6 Å, Nd at 1.2 Å", "the potential has no spin, and was given La in place of Nd"], "other_endings": ["in the same DFT with NdMg₂ ending in Mg₃, Nd at 1.9 Å, Mg at 2.5 Å, which ranks 0.54 J/m² behind: contact potential −0.84 eV and work of separation 2.38 J/m², with a bare work function of 3.90 eV for NdMg₂ and Mg–Co nearest across (its joined cell's furthest atom, of Mg, moved 0.40 Å)", "in the same DFT with CoSn ending in Sn, Co₃Sn at 2.1 Å (the cut goes through a plane of Sn₂, and leaves it partly filled, with Sn), which ranks 0.67 J/m² behind: contact potential −1.34 eV and work of separation 2.30 J/m², with a bare work function of 4.63 eV for CoSn and Nd–Co nearest across (its joined cell's furthest atom, of Mg, moved 2.55 Å; less sure, for a rearranged joined cell and the start of a reaction or of mixing)"], "bonding": "shortest distance across 2.38 Å (Nd–Co, the film's atom first); contacts within 1.17 times their covalent radii and 0.7 Å of both atoms' shortest: Nd–Co 9.5 per nm² at 2.38–2.81 Å, Mg–Co 3.2 per nm² at 2.65–2.66 Å, Mg–Sn 3.2 per nm² at 2.86–2.87 Å, Nd–Sn 1.1 per nm² at 3.62 Å", "structure": {"cell_A": [[10.462, 0.0, 0.0], [-5.231, 9.06, 0.0], [0.0, 0.0, 40.32]], "symbols": "Sn Sn Co Co Co Sn Sn Sn Co Co Co Sn Sn Sn Co Co Co Sn Sn Sn Co Co Co Sn Sn Sn Co Co Co Sn Sn Sn Co Co Co Sn Sn Sn Co Co Co Sn Sn Sn Co Co Co Sn Sn Sn Co Co Co Sn Sn Sn Co Co Co Sn Sn Sn Co Co Co Sn Sn Sn Co Co Co Sn Mg Mg Mg Nd Mg Nd Mg Mg Mg Nd Mg Nd Mg Mg Mg Nd Mg Nd Mg Mg Mg Nd Mg Nd Mg Mg Mg Nd Mg Nd Mg Mg Mg Nd Mg Nd Mg Mg Mg Nd Mg Nd Mg Mg Mg Nd Mg Nd Mg Mg Mg Nd Mg Nd", "substrate_atoms": 72, "positions_from_the_learned_potential_A": [[-0.0, 3.02, 7.36], [2.62, 1.51, 7.36], [3.92, 2.27, 9.5], [2.61, 0.0, 9.5], [1.31, 2.26, 9.5], [5.23, 9.06, 9.46], [0.0, 3.02, 11.58], [2.62, 1.51, 11.58], [3.92, 2.28, 13.63], [2.62, 0.0, 13.66], [1.29, 2.28, 13.68], [-5.22, 9.06, 13.66], [0.0, 3.02, 15.86], [2.61, 1.56, 15.7], [3.94, 2.24, 17.8], [-2.65, 9.06, 17.62], [1.38, 2.26, 17.95], [-5.22, 9.06, 17.95], [-2.62, 7.55, 7.36], [0.0, 6.04, 7.36], [1.31, 6.8, 9.5], [-0.0, 4.53, 9.5], [-1.31, 6.79, 9.5], [7.84, 4.53, 9.46], [-2.62, 7.55, 11.58], [0.0, 6.04, 11.58], [1.31, 6.8, 13.66], [-0.0, 4.51, 13.68], [-1.31, 6.79, 13.63], [7.84, 4.52, 13.66], [-2.62, 7.5, 15.7], [-0.04, 6.01, 15.7], [1.32, 6.76, 17.62], [-0.03, 4.6, 17.95], [-1.29, 6.82, 17.8], [7.85, 4.52, 17.96], [5.23, 3.02, 7.36], [7.85, 1.51, 7.36], [-1.31, 2.27, 9.5], [7.84, 0.0, 9.5], [6.54, 2.26, 9.5], [-0.0, 9.06, 9.46], [5.23, 3.02, 11.58], [7.85, 1.51, 11.58], [-1.29, 2.28, 13.68], [7.86, 0.0, 13.63], [6.54, 2.27, 13.66], [-0.0, 9.06, 13.68], [5.19, 3.05, 15.7], [7.9, 1.49, 15.7], [9.11, 2.2, 17.95], [2.59, 9.06, 17.8], [6.56, 2.29, 17.62], [0.0, 9.06, 17.93], [2.62, 7.55, 7.36], [5.23, 6.04, 7.36], [-3.92, 6.8, 9.5], [5.23, 4.53, 9.5], [3.92, 6.79, 9.5], [2.61, 4.53, 9.46], [2.62, 7.55, 11.58], [5.23, 6.04, 11.58], [6.52, 6.78, 13.68], [5.23, 4.56, 13.68], [3.95, 6.79, 13.68], [2.61, 4.54, 13.66], [2.67, 7.57, 15.7], [5.23, 6.04, 15.86], [-3.85, 6.8, 17.95], [5.2, 4.46, 17.95], [3.88, 6.86, 17.95], [2.62, 4.53, 17.96], [-0.86, 4.51, 32.96], [1.74, 3.02, 32.96], [-0.86, 1.51, 32.96], [-3.48, 9.05, 31.1], [0.01, 3.01, 30.46], [-1.73, 6.04, 29.9], [0.89, 1.51, 27.94], [-1.73, 3.01, 27.94], [0.89, 4.53, 27.94], [-1.73, 6.04, 26.02], [-3.48, 9.06, 25.42], [0.0, 3.02, 24.78], [-2.65, 7.44, 22.97], [-5.14, 9.06, 22.75], [2.58, 1.61, 22.96], [-0.0, 3.03, 20.23], [3.45, 3.08, 20.28], [2.63, 0.0, 19.93], [4.37, 7.53, 32.96], [6.97, 6.04, 32.96], [4.37, 4.53, 32.96], [6.98, 3.01, 31.1], [5.24, 6.03, 30.46], [3.5, 9.06, 29.9], [6.12, 4.53, 27.94], [3.5, 6.03, 27.94], [-4.34, 7.55, 27.94], [3.5, 9.06, 26.02], [6.99, 3.02, 25.42], [5.23, 6.04, 24.78], [7.96, 1.49, 22.96], [5.17, 3.1, 22.96], [7.81, 4.45, 22.74], [5.24, 6.03, 20.23], [-1.78, 5.98, 20.28], [6.53, 2.24, 19.94], [4.37, 1.49, 32.96], [1.74, 9.06, 32.96], [-0.86, 7.55, 32.96], [1.75, 6.03, 31.1], [0.01, 9.05, 30.46], [3.5, 3.02, 29.9], [0.89, 7.55, 27.94], [-1.73, 9.05, 27.94], [6.12, 1.5, 27.94], [3.5, 3.02, 26.02], [1.76, 6.04, 25.42], [0.01, 9.05, 24.79], [2.58, 4.6, 22.74], [-0.06, 5.95, 22.97], [2.73, 7.57, 22.96], [0.0, 9.05, 21.69], [3.58, 9.05, 20.28], [1.31, 6.81, 19.94]], "relaxed_positions_A": [[-0.0, 3.02, 7.36], [2.62, 1.51, 7.36], [3.92, 2.27, 9.5], [2.61, 0.0, 9.5], [1.31, 2.26, 9.5], [5.23, 9.06, 9.46], [0.0, 3.02, 11.58], [2.62, 1.51, 11.58], [3.92, 2.27, 13.63], [2.62, 0.0, 13.66], [1.29, 2.29, 13.68], [-5.22, 9.06, 13.68], [0.0, 3.02, 15.87], [2.61, 1.57, 15.7], [3.95, 2.21, 17.8], [-2.66, 9.06, 17.59], [1.41, 2.25, 17.96], [-5.24, 9.06, 17.93], [-2.62, 7.55, 7.36], [0.0, 6.04, 7.36], [1.31, 6.8, 9.5], [-0.0, 4.53, 9.5], [-1.31, 6.79, 9.5], [7.84, 4.53, 9.46], [-2.62, 7.55, 11.58], [0.0, 6.04, 11.58], [1.31, 6.8, 13.66], [-0.01, 4.51, 13.68], [-1.31, 6.79, 13.63], [7.84, 4.52, 13.68], [-2.62, 7.5, 15.7], [-0.04, 6.01, 15.7], [1.33, 6.76, 17.59], [-0.04, 4.63, 17.96], [-1.28, 6.85, 17.8], [7.85, 4.53, 17.93], [5.23, 3.02, 7.36], [7.85, 1.51, 7.36], [-1.31, 2.27, 9.5], [7.84, 0.0, 9.5], [6.54, 2.26, 9.5], [-0.0, 9.06, 9.46], [5.23, 3.02, 11.58], [7.85, 1.51, 11.58], [-1.28, 2.27, 13.68], [7.85, 0.0, 13.64], [6.54, 2.26, 13.67], [0.0, 9.06, 13.7], [5.19, 3.05, 15.7], [7.9, 1.49, 15.7], [9.09, 2.18, 17.96], [2.56, 9.06, 17.8], [6.55, 2.29, 17.59], [-0.0, 9.06, 18.12], [2.62, 7.55, 7.36], [5.23, 6.04, 7.36], [-3.92, 6.8, 9.5], [5.23, 4.53, 9.5], [3.92, 6.79, 9.5], [2.61, 4.53, 9.46], [2.62, 7.55, 11.58], [5.23, 6.04, 11.58], [6.52, 6.78, 13.68], [5.22, 4.55, 13.68], [3.95, 6.79, 13.68], [2.61, 4.54, 13.68], [2.67, 7.57, 15.7], [5.23, 6.04, 15.87], [-3.82, 6.81, 17.96], [5.2, 4.43, 17.96], [3.86, 6.87, 17.96], [2.62, 4.52, 17.93], [-0.87, 4.51, 32.98], [1.73, 3.01, 32.98], [-0.87, 1.51, 32.98], [-3.49, 9.05, 31.12], [0.0, 3.01, 30.48], [-1.75, 6.03, 29.92], [0.88, 1.5, 27.96], [-1.74, 3.01, 27.96], [0.88, 4.52, 27.96], [-1.74, 6.03, 26.04], [-3.49, 9.06, 25.44], [0.02, 3.03, 24.8], [-2.64, 7.47, 23.0], [-5.15, 9.06, 22.75], [2.6, 1.6, 23.0], [0.01, 3.03, 20.25], [3.46, 3.08, 20.26], [2.49, 0.01, 19.97], [4.36, 7.53, 32.98], [6.96, 6.03, 32.98], [4.36, 4.53, 32.98], [6.97, 3.01, 31.12], [5.23, 6.03, 30.48], [3.49, 9.05, 29.92], [6.11, 4.52, 27.96], [3.49, 6.03, 27.96], [-4.36, 7.54, 27.96], [3.49, 9.05, 26.04], [6.98, 3.02, 25.44], [5.24, 6.06, 24.8], [7.95, 1.5, 23.0], [5.18, 3.1, 22.99], [7.82, 4.48, 22.76], [5.24, 6.05, 20.25], [-1.77, 5.98, 20.26], [6.61, 2.37, 19.97], [4.36, 1.49, 32.98], [1.73, 9.05, 32.98], [-0.87, 7.55, 32.98], [1.74, 6.03, 31.12], [0.0, 9.05, 30.48], [3.49, 3.01, 29.92], [0.88, 7.54, 27.96], [-1.74, 9.05, 27.96], [6.11, 1.5, 27.96], [3.49, 3.01, 26.04], [1.74, 6.04, 25.44], [0.01, 9.06, 24.98], [2.59, 4.6, 22.75], [-0.05, 5.98, 23.0], [2.71, 7.58, 23.0], [0.0, 9.06, 21.74], [3.56, 9.07, 20.26], [1.38, 6.69, 19.97]], "largest_force_eV_per_A": 0.012}, "run_times": ["structure search with the learned potential PET-MAD and D3 (126 atoms): 261 s on 16 vCPUs (AMD EPYC).", "r²SCAN+rVV10 relaxation of a slab in our DFT code, 7 runs (54 to 126 atoms): 31 to 1,228 s each on 16 vCPUs (AMD EPYC, Intel Xeon).", "r²SCAN+rVV10 single point of a slab in our DFT code, 7 runs (54 to 126 atoms): 54 to 878 s each on 16 vCPUs (AMD EPYC, Intel Xeon)."]}